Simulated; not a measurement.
{"formula": "RbI", "space_group": "Fm-3m", "property": "the elastic constants, and the bulk, shear and Young's moduli", "method": {"name": "small strains, starting from the crystal as relaxed in PBE+D3", "program": "our DFT code", "run_in": "PBE+D3", "as_run": ["Our DFT code strained the relaxed crystal, in PBE+D3."], "in_general": "The cell is strained slightly along each independent direction, its atoms are relaxed, and the elastic constants are read from the stresses, in the ground state's own method and magnetic order. The moduli are Hill's means for a dense polycrystal at 0 K. They say how a perfect crystal gives at first, and nothing of when it yields or breaks. Our DFT code, VASP or ABINIT gives the forces and stresses, and our own scripts fit the constants to them. Outside our DFT code they also relax the atoms, and they correct VASP's stress for its cutoff."}, "notes": ["Our DFT code strained the relaxed crystal, in PBE+D3."], "caution": "Some of these results are doubtful; see the notes after them.", "structure": {"cell": {"a": 7.322}, "sites": [["Rb", "4a", 0, 0, 0], ["I", "4b", 0.5, 0.5, 0.5]], "relaxed_in": "PBE+D3", "starting_structure": "a measured one from the Crystallography Open Database"}, "values": {"bulk_modulus_in_GPa": 11, "shear_modulus_in_GPa": 5, "Young's_modulus_in_GPa": 14}, "notes_on_the_results": {"notes": ["Elastic constants in GPa (atoms relaxed under strains of about 1%): C₁₁ = 29.5, C₁₂ = 2.3, C₄₄ = 2.5.", "A polycrystal, by Hill's mean: bulk modulus 11.4 GPa, shear modulus 5.3 GPa, Young's modulus 13.7 GPa, Poisson's ratio 0.30. The crystal is so anisotropic that the mean is only a rough guide, since Reuss's and Voigt's bounds put the shear modulus between 3.7 and 6.9 GPa."]}, "run_times": {"this_calculation": ["Our DFT code, PBE+D3 relaxation in a fixed cell for the elastic constants, 2 runs (2 atoms, 6×6×6 k-mesh, 1 step): 1 to 2 s each on 4 vCPUs (Intel Xeon)."]}}